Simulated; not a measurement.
{"formula": "MgHf2Ti3N6", "space_group": "C2/m", "property": "orbital make-up of the electronic states", "method": {"name": "r²SCAN, with Löwdin's projections of the states", "program": "our DFT code", "known_error": "In our tests on 61 crystals, our DFT code and VASP agreed within 0.05 eV on a centre and 1 point on a share nine times in ten, but another choice of orbitals often changes a share by 10 to 60% of itself, and typically moves a centre by 0.1 eV, or by 0.3 for an early metal's d and 0.7 for a metal's p."}, "notes": ["Our DFT code projects the states on free atoms' orbitals, made orthogonal by Löwdin's method, and our own script averages over energy, so counts and shares are approximate.", "A shell's centre is the mean energy of the middle 80% of its filled states, over all its element's atoms, and its marks are the means around their 10% and 90% points. Its count includes its share of the bonds, so a formally empty shell has one too.", "What a shell has below the lowest energy that is counted, as in the 2s bands of N, O and F, is left out, so its count can be short.", "Energies are from the Fermi level, and states are counted down to −12 eV. A shell may have gaps between its marks, so its centre is a mean and needn't be a level. Weight in a distant band can pull a mark far out, and the centre too.", "Densities of states are of both spins, and are converged to about 5%, except beside narrow peaks and in dips. Those at the Fermi level are averaged over about 0.1 eV, so beside a steep edge they take in its tail.", "The rest of the states lies in shells that aren't named, such as most elements' outer s, or in no orbital, as between the atoms. Most metals' empty p shells aren't projected on, so their neighbours' counts and shares take in part of that weight.", "These states are calculated without spin–orbit coupling, which would split Hf 5d."], "structure": {"cell": {"a": 13.444, "b": 3.08, "c": 6.158, "beta": 103.48}, "sites": [["Mg", "2a", 0, 0, 0], ["Hf", "4i", 0.3377, 0, 0.6726], ["Ti", "2c", 0, 0, 0.5], ["Ti", "4i", 0.3405, 0, 0.1743], ["N", "4i", 0.1657, 0, 0.588], ["N", "4i", 0.1678, 0, 0.0755], ["N", "4i", 0.4977, 0, 0.2522]], "relaxed_in": "r²SCAN", "starting_structure": "a calculated one from the Alexandria database"}, "values": {"filled_shells": {"Hf 5d": {"electrons_per_atom": 2.3, "centre_eV": -5.06, "lower_mark_eV": -7.3, "upper_mark_eV": -1.0}, "Ti 3d": {"electrons_per_atom": 2.4, "centre_eV": -3.83, "lower_mark_eV": -6.7, "upper_mark_eV": -0.4}, "N 2p": {"electrons_per_atom": 4.3, "centre_eV": -5.17, "lower_mark_eV": -7.0, "upper_mark_eV": -3.4}}, "states_at_the_fermi_level_per_eV_per_atom": 0.27, "mean_states_per_eV_per_atom_in_ranges_from_the_fermi_level": {"−1.5 to 0 eV": 0.19, "−0.3 to 0 eV": 0.25, "0 to 0.3 eV": 0.32, "0 to 1.5 eV": 0.45}, "shares_at_the_fermi_level_percent": {"Ti 3d": 71, "Hf 5d": 14, "N 2p": 13, "the rest": 3}, "states_at_the_fermi_level_per_eV_per_atom_of_its_element": {"Hf 5d": 0.22, "Ti 3d": 0.76, "N 2p": 0.071}}, "ground_state": {"method": "r²SCAN", "program": "our DFT code", "energy_above_hull_meV_per_atom": 41, "magnetic_order": "none"}, "notes_on_the_results": {"notes": ["Within 1.5 eV of the Fermi level the density of states, per eV and atom and averaged over about 0.1 eV, is highest (0.64) at the upper end of that range. Within 1.5 eV of the Fermi level it is lowest (0.091) at the lower end of that range."]}, "run_times": {"this_property": ["Our DFT code, r²SCAN single point with density of states (12 atoms, 864 k-points, 5,324-point k-mesh for the density of states): 59 s on 16 vCPUs (AMD EPYC)."]}}